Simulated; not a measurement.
{"formula": "NiRu2Ir3", "space_group": "C2/m", "property": "magnetic ground state among collinear orders", "method": {"name": "r²SCAN", "program": "dft", "known_error": "On metals of V to Ni other than oxides and halides in our tests, it told rightly whether a magnet has a net moment or is an antiferromagnet in 82 of 96, made strong magnets' net moments 14% too large on average, and gave moments to 13 of 22 that have no magnetic order. Its competing phases and elements may have used any of our builds. Put on one zero, their energies agreed within 0.13 meV per atom in nine of ten, but about one magnetic run in fifty ended in another state."}, "notes": ["The values leave out spin–orbit coupling."], "values": {"magnetic_order": "none", "kind_of_order_is_decided_in_this_method": true, "net_moment_μB_per_formula_unit": 0.0}, "structure": {"cell": {"a": 4.631, "b": 7.994, "c": 4.625, "beta": 109.58}, "sites": [["Ni", "2a", 0, 0, 0], ["Ru", "4g", 0, 0.3308, 0], ["Ir", "2d", 0, 0.5, 0.5], ["Ir", "4h", 0, 0.1658, 0.5]], "relaxed_in": "r²SCAN", "starting_structure": "a calculated one from the Alexandria database"}, "ground_state": {"method": "r²SCAN", "program": "dft", "energy_above_hull_meV_per_atom": 52}, "notes_on_the_results": {"notes": ["No lower state came from starting with parallel or opposed spins."]}}